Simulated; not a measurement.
{"formula": "TaNiRuPd", "space_group": "Pmmm", "property": "plasma frequency and Fermi velocity", "method": {"name": "r²SCAN", "program": "The DFT code and BoltzTraP2 26.3.1", "known_error": "In our tests on 28 metals, its plasma frequencies missed the measured ones by 13% in the median and were mostly too high, most of all in the magnets Fe and FeSn, at 1.7 and 2.6 times the measured."}, "notes": ["BoltzTraP2 interpolated the bands from 576 irreducible k-points. The sums over the Fermi surface are at 300 K, without spin–orbit coupling. The plasma frequency is Drude's, unscreened. All electrons are taken to have one mean free path λ, which isn't calculated. Correlations that make electrons heavier are left out.", "These are the figures of the magnetic order that is given, and can change much with that order."], "caution": "The crystal's structure or ground state is in some doubt; see the notes after the results.", "values": {"plasma_frequency_eV": 4.08, "rms_fermi_velocity_1e5_m_per_s": 4.07, "resistivity_times_mean_free_path_1e-16_ohm_m2": 14.1, "lowest_plasma_frequency_eV": 3.53, "highest_plasma_frequency_eV": 4.93, "resistivity_times_mean_free_path_along_best_axis_1e-16_ohm_m2": 9.6, "resistivity_times_mean_free_path_along_worst_axis_1e-16_ohm_m2": 19.2, "spin_polarisation_of_current_percent": -14}, "structure": {"cell": {"a": 3.718, "b": 3.735, "c": 4.015}, "sites": [["Ta", "1a", 0, 0, 0], ["Ni", "1g", 0, 0.5, 0.5], ["Ru", "1f", 0.5, 0.5, 0], ["Pd", "1d", 0.5, 0, 0.5]], "relaxed_in": "r²SCAN", "starting_structure": "a calculated one from the Alexandria database"}, "ground_state": {"method": "r²SCAN", "program": "dft", "energy_above_hull_meV_per_atom": 47, "magnetic_order": "ferromagnetic"}, "notes_on_the_results": {"notes": ["The plasma frequency is 4.93 eV along c, 3.64 along b and 3.53 along a, with a root mean square of 4.08.", "The resistivity times λ is 9.60 × 10⁻¹⁶ Ω m² along c, 17.9 along b and 19.2 along a, with a harmonic mean of 14.1.", "The mean plasma frequency is 2.67 eV for the majority spin and 3.09 eV for the minority spin, which add in squares. In these sums the two spins have 0.13 and 0.41 states per eV and atom, with root-mean-square velocities of 5.41 and 3.54 × 10⁵ m/s. With one relaxation time, the current's spin polarisation is 14%, in favour of the minority spin.", "The remaining notes are on the crystal's structure and ground state.", "DFT often gives a metal weak moments that the real one lacks, so this one's may not be real."]}, "run_times": {"this_property": ["r²SCAN single point with band energies, 3 runs (4 atoms, 4,050 k-points, spin-polarised): from 18 s (bands at 225 k-points) to 20 s (bands at 320 k-points) on 16 vCPUs (AMD EPYC), summing to 56 s.", "BoltzTraP2, band interpolation and Boltzmann transport, 2 runs (4 atoms): 9 s (10 bands, 225 irreducible k-points) and 15 s (11 bands, 576 irreducible k-points) on 4 vCPUs (Intel Xeon).", "Together these used 17 vCPU-minutes."]}}